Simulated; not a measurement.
{"formula": "CrB6H16", "space_group": "P-1", "property": "electric field gradients and quadrupole couplings", "method": {"name": "r²SCAN+rVV10", "program": "dft", "known_error": "In our tests on 74 crystals, none a known magnet or with a U, 83 quadrupole couplings lay typically 10% from the measured ones, but small ones can be far off, and in four salts with nearly degenerate d orbitals Fe's Mössbauer splittings were mostly 1.6 to 3 times too large."}, "notes": ["The gradients are for atoms at rest. Vzz is the tensor's principal value of largest size. A coupling is the size of eQVzz/h, for the isotope's tabulated quadrupole moment Q (Stone, IAEA, INDC(NDS)-0833, 2021). A site's number counts its element's sites in the structure's order.", "The gradients are those of the magnetic state, whose order, uneven filling of the orbitals or slight distortion can give a site a gradient or an asymmetry that the structure's symmetry forbids. Where it makes a site's atoms differ, the largest is given. An NQR line leaves out the hyperfine field of that order, which would split it.", "Our tests had no ²H.", "The remaining notes are on the crystal's structure and ground state.", "Without a U, the gap in r²SCAN+rVV10 of a compound with moments on an open d shell can be several times too narrow.", "r²SCAN+rVV10 can choose the wrong magnetic order, or give one to a crystal that really has none."], "caution": "Some of these results are doubtful; see the notes after them.", "values": {"sites": {"Cr": {"Vzz_1e21_V_per_m2": -2.67, "asymmetry": 0.99, "isotope": "53Cr", "quadrupole_coupling_size_MHz": 9.68, "highest_NQR_line_MHz": 5.58}, "B1": {"Vzz_1e21_V_per_m2": -2.4, "asymmetry": 0.98, "isotope": "11B", "quadrupole_coupling_size_MHz": 2.36, "highest_NQR_line_MHz": 1.36}, "B2": {"Vzz_1e21_V_per_m2": -0.9, "asymmetry": 0.82, "Vzz_axis": "at 43° to the line to its nearest atom, an H", "isotope": "11B", "quadrupole_coupling_size_MHz": 0.881, "highest_NQR_line_MHz": 0.488}, "B3": {"Vzz_1e21_V_per_m2": -1.09, "asymmetry": 0.91, "Vzz_axis": "at 21° to the line to its nearest atom, an H", "isotope": "11B", "quadrupole_coupling_size_MHz": 1.07, "highest_NQR_line_MHz": 0.603}, "H1": {"Vzz_1e21_V_per_m2": 1.47, "asymmetry": 0.42, "isotope": "2H", "quadrupole_coupling_size_MHz": 0.102, "highest_NQR_line_MHz": 0.087}, "H2": {"Vzz_1e21_V_per_m2": 1.21, "asymmetry": 0.84, "isotope": "2H", "quadrupole_coupling_size_MHz": 0.084, "highest_NQR_line_MHz": 0.081}, "H3": {"Vzz_1e21_V_per_m2": 1.93, "asymmetry": 0.03, "isotope": "2H", "quadrupole_coupling_size_MHz": 0.133, "highest_NQR_line_MHz": 0.101}, "H4": {"Vzz_1e21_V_per_m2": 1.46, "asymmetry": 0.45, "isotope": "2H", "quadrupole_coupling_size_MHz": 0.101, "highest_NQR_line_MHz": 0.087}, "H5": {"Vzz_1e21_V_per_m2": 1.2, "asymmetry": 0.91, "isotope": "2H", "quadrupole_coupling_size_MHz": 0.083, "highest_NQR_line_MHz": 0.081}, "H6": {"Vzz_1e21_V_per_m2": 1.94, "asymmetry": 0.04, "isotope": "2H", "quadrupole_coupling_size_MHz": 0.134, "highest_NQR_line_MHz": 0.102}, "H7": {"Vzz_1e21_V_per_m2": 2.01, "asymmetry": 0.04, "isotope": "2H", "quadrupole_coupling_size_MHz": 0.139, "highest_NQR_line_MHz": 0.105}, "H8": {"Vzz_1e21_V_per_m2": 2.01, "asymmetry": 0.05, "isotope": "2H", "quadrupole_coupling_size_MHz": 0.139, "highest_NQR_line_MHz": 0.106}}}, "structure": {"cell": {"a": 4.301, "b": 5.537, "c": 8.679, "alpha": 103.4, "beta": 93.01, "gamma": 111.3}, "sites": [["Cr", "1a", 0, 0, 0], ["B", "2i", 0.1079, 0.8234, 0.6235], ["B", "2i", 0.2733, 0.7943, 0.8112], ["B", "2i", 0.3224, 0.1126, 0.7932], ["H", "2i", 0.078, 0.7007, 0.9036], ["H", "2i", 0.124, 0.6082, 0.6859], ["H", "2i", 0.1923, 0.2513, 0.4047], ["H", "2i", 0.1507, 0.2232, 0.872], ["H", "2i", 0.2003, 0.1072, 0.6565], ["H", "2i", 0.2579, 0.7937, 0.5133], ["H", "2i", 0.3913, 0.7322, 0.1872], ["H", "2i", 0.5324, 0.7627, 0.8387]], "relaxed_in": "r²SCAN+rVV10", "starting_structure": "a measured one from the Crystallography Open Database"}, "ground_state": {"method": "r²SCAN+rVV10", "program": "dft", "energy_above_hull_meV_per_atom": 37, "magnetic_order": "ferromagnetic", "kind_of_order_is_decided_in_this_method": false}, "notes_on_the_results": {"notes": ["By Löwdin's projections, B1's p orbital along the axis of Vzz holds 1.07 electrons, and the two across it 0.69 each on average; B2's p orbital along the axis of Vzz holds 0.94 electrons, and the two across it 0.83 each on average; B3's p orbital along the axis of Vzz holds 0.99 electrons, and the two across it 0.81 each on average. These counts move charge from anions to cations, so they compare only between sites with like neighbours, and to about 0.03 electron. In our tests such counts followed large changes of a gradient, but not always those of about 10%.", "Where the asymmetry is near 1, Vzz's sign and axis say little.", "The remaining notes are on the crystal's structure and ground state.", "Its volume ends 7% smaller than in the measured structure from which it began. The calculation leaves out thermal and zero-point expansion.", "The magnetic order is undecided, since the lowest states are too close to rank with confidence."]}, "run_times": {"this_property": ["r²SCAN+rVV10 single point with electric field gradients (23 atoms, 252 k-points, spin-polarised): 15 s on 16 vCPUs (AMD EPYC).", "r²SCAN+rVV10 single point (23 atoms, 252 k-points, spin-polarised): 33 s on 16 vCPUs (Intel Xeon).", "Together these used 13 vCPU-minutes."]}}